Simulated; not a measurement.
{"formula": "Zn2TeSe", "space_group": "P-4m2", "property": "band gap", "method": {"name": "HSE06, without phonons or spin–orbit coupling, but for the values that name the coupling", "program": "dft", "known_error": "In our tests on 150 semiconductors to which it gave 1 to 4 eV, HSE06 missed the measured gap by 0.3 eV on average, and was up to about 1 eV too narrow in ionic ones."}, "notes": ["The change that spin–orbit coupling makes to the gap is from HSE06 made self-consistent with it.", "In our tests on 16 gaps under 4 eV, HSE06 with the coupling was 0.2 eV narrower than measured on average, and it can be 1 eV narrower in an ionic crystal."], "caution": "The crystal's structure or ground state is in some doubt; see the notes after the results.", "values": {"band_gap_eV": 1.99, "gap_type": "direct", "valence_top_at": "Γ", "conduction_bottom_at": "Γ", "least_direct_gap_eV": 1.99, "band_gap_with_spin_orbit_eV": 1.73, "least_direct_gap_with_spin_orbit_eV": 1.73}, "measured": ["Measured on ZnSe0.5Te0.5 (alloy, F-43m): band gap 2.12 eV.", "Measured on ZnSe0.5Te0.5 (alloy, F-43m): band gap 2.3 eV."], "structure": {"cell": {"a": 4.152, "c": 5.847}, "sites": [["Zn", "2g", 0, 0.5, 0.2686], ["Te", "1a", 0, 0, 0], ["Se", "1c", 0.5, 0.5, 0.5]], "relaxed_in": "r²SCAN+rVV10", "starting_structure": "a calculated one from the Open Quantum Materials Database"}, "ground_state": {"method": "r²SCAN+rVV10", "program": "dft", "energy_above_hull_meV_per_atom": 25, "band_gap_eV": 1.47, "band_gap_with_spin_orbit_eV": 1.24, "magnetic_order": "none"}, "notes_on_the_results": {"notes": ["The remaining notes are on the crystal's structure and ground state.", "Another structure of this formula, one from Alexandria in space group I-42d, lies 11 meV per atom below the crystal."]}, "run_times": {"this_property": ["HSE06 single point with band energies (4 atoms, 245 k-points, bands at 2 k-points): 15 s on 16 vCPUs (AMD EPYC).", "HSE06 single point (4 atoms, 32 k-points): 4 s on 16 vCPUs (AMD EPYC).", "HSE06+SOC single point (4 atoms, 32 k-points): 21 s on 16 vCPUs (AMD EPYC).", "Together these used 11 vCPU-minutes."]}}